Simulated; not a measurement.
{"formula": "Ba3Gd(BO3)3", "space_group": "R-3", "property": "Mössbauer parameters", "of": {"nucleus": "155Gd"}, "method": {"name": "r²SCAN", "program": "dft", "known_error": "In our tests its isomer shifts missed 17 measured ones by 0.02 mm/s on average, of a range of 0.7."}, "notes": ["The parameters are for atoms at rest. Velocities are for the γ ray of 86.5 keV. The coupling is eQVzz, for the ground level's tabulated quadrupole moment Q of +1270 mb (Stone, IAEA, INDC(NDS)-0833, 2021). A site's number counts its element's sites in the structure's order.", "The isomer shift is against a source in SmPd₃, from the density at the nucleus by a straight line that is fitted to the measured shifts of 17 sites. Thirteen of those sites are in closely related silicides, and none is in an oxide. In our tests on three metals, Vzz was 0.4 to 1.6 times the measured one.", "Spin–orbit coupling is left out, which can move the gradients at and beside Gd. In our tests it moved some heavy elements' by next to nothing, and Bi's in Bi₂Se₃ by over half.", "The gradients are those of the magnetic state, whose order, uneven filling of the orbitals or slight distortion can give a site a gradient or an asymmetry that the structure's symmetry forbids.", "The remaining notes are on the crystal's structure and ground state.", "The gap in r²SCAN is typically 20 to 30% too narrow, by our tests.", "r²SCAN can choose the wrong magnetic order, or give one to a crystal that really has none."], "caution": "The crystal's structure or ground state is in some doubt; see the notes after the results.", "structure": {"cell": {"a": 12.946, "c": 9.634}, "sites": [["Ba", "18f", 0.0403, 0.4679, 0.3092], ["Gd", "3a", 0, 0, 0], ["Gd", "3b", 0, 0, 0.5], ["B", "18f", 0.0576, 0.1956, 0.2361], ["O", "18f", 0.0067, 0.2591, 0.1875], ["O", "18f", 0.0409, 0.8815, 0.1475], ["O", "18f", 0.0532, 0.1694, 0.3766]], "relaxed_in": "r²SCAN", "starting_structure": "a guess, made by putting other elements into another crystal's structure, and relaxing or resizing it with learned potentials"}, "values": {"sites": {"Gd1": {"isomer_shift_mm_per_s": 0.53, "quadrupole_coupling_mm_per_s": -3.62, "Vzz_1e21_V_per_m2": -8.22, "asymmetry": 0, "Vzz_axis": "along c"}, "Gd2": {"isomer_shift_mm_per_s": 0.45, "quadrupole_coupling_mm_per_s": 3.78, "Vzz_1e21_V_per_m2": 8.6, "asymmetry": 0, "Vzz_axis": "along c"}}, "mean_isomer_shift_mm_per_s": 0.49}, "ground_state": {"method": "r²SCAN", "program": "dft", "energy_above_hull_meV_per_atom": 0, "magnetic_order": "ferromagnetic", "kind_of_order_is_decided_in_this_method": false}, "notes_on_the_results": {"notes": ["No hyperfine field is given, since in our tests at Eu and Gd its contact part was 3 to 8 times the whole measured field.", "The remaining notes are on the crystal's structure and ground state.", "The magnetic order is undecided, since the lowest states are too close to rank with confidence."]}, "run_times": {"this_property": ["r²SCAN single point with electric field gradients (32 atoms, 128 k-points, spin-polarised): 97 s on 16 vCPUs (Intel Xeon)."]}}